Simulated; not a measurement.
{"formula": "Sr2Pd3AgAs4", "space_group": "P-4m2", "property": "Bader charges", "method": {"name": "r²SCAN, with Bader's analysis of the density", "program": "our DFT code", "known_error": "In our tests on over 100 crystals, our DFT code's and VASP's mean charges of an element differed by 0.01 e in the median, and by about 0.3 e at most, in perchlorates, where our DFT code's match a calculation with all the electrons."}, "notes": ["Sites are numbered by element in the order of the structure's list, and are given only where an element's atoms differ by 0.05 e or more.", "A Bader charge is not an oxidation state: in a salt it's usually smaller, and in an alloy it also counts how the atoms share the space.", "Our own script averages the atoms' charges, and gives any maximum of the density on a bond between two like atoms of a non-metal or metalloid to those atoms.", "Electrons between the atoms, as in an electride, count as an atom's unless the density has a maximum there."], "values": {"mean_charges_e": {"Sr": 1.44, "Pd": -0.4, "Ag": -0.03, "As": -0.41}, "charges_of_unlike_sites_e": {"Pd1": -0.33, "Pd2": -0.43, "As1": -0.24, "As2": -0.24, "As3": -0.59}, "mean_basin_volumes_Å3": {"Sr": 18.5, "Pd": 20.3, "Ag": 19.6, "As": 21.8}}, "structure": {"cell": {"a": 4.459, "c": 10.284}, "sites": [["Sr", "2g", 0, 0.5, 0.2529], ["Pd", "1a", 0, 0, 0], ["Pd", "2g", 0, 0.5, 0.6161], ["Ag", "1b", 0.5, 0.5, 0], ["As", "1c", 0.5, 0.5, 0.5], ["As", "1d", 0, 0, 0.5], ["As", "2g", 0, 0.5, 0.859]], "relaxed_in": "r²SCAN", "starting_structure": "a calculated one from the Alexandria database"}, "ground_state": {"method": "r²SCAN", "program": "our DFT code", "energy_above_hull_meV_per_atom": 21, "magnetic_order": "none"}, "run_times": {"this_property": ["Our DFT code, r²SCAN single point with Bader charges (10 atoms, 432 k-points): 38 s on 4 vCPUs (AMD EPYC)."]}}